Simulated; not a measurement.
{"material": "Mo(110) on La-ended La₂SiO₅(010) (X1 oxyorthosilicate structure)", "family": "metal films on oxides and halides", "design": {"metal": "Mo(110)", "substrate": "La2SiO5(010):La"}, "interface": "Mo(110) on La-ended La₂SiO₅(010) (X1 oxyorthosilicate structure)", "metal_structure": "bcc", "model": "A clean film on a clean face, at 0 K. It is strained to a common cell with at least six of its atoms to a layer, and never to a smaller one or a multiple of that, even where the two lattices match, so it usually meets the face at many different sites. The work of adhesion is the work to part them, or twice the metal's surface energy if that is less. The contact angle follows from it by the Young–Dupré equation.", "method": "r²SCAN+rVV10 with PAW at 450 eV, in the DFT code. The learned potential PET-MAD searched for the face's reconstruction and the film's placing, and DFT relaxed the lowest that it found, with the ceramic's lower half held and the film's outer layers rigid. There is no dipole correction. Each material's crystal and surface energy, and an insulator's band edges, were calculated once beforehand, and aren't among this design's timed runs.", "check_against_measurements": {"summary": "The work of adhesion was compared with published wetting, mostly read at second hand (Harding 1970, Ogino 1973, Li 1992, Gladkikh 2015, and others). Nearly all is of liquid drops, whose works were divided by 0.78, the median ratio of the liquids' measured tensions to the calculated surface energies. On 46 pairs, changes were 0.73 J/m² off, against 0.84 for predicting none, but changes of substrate alone were no better than predicting none, and Fe, Co and Ni on silica came out about 1 J/m² too low. So the least change is supported only for a change of metal. A single contact angle, fitted to all pairs, does better, at 0.60. Pairs that reacted in the laboratory were left out, though some are allowed here, such as Ti on MgO. The angle was not scored, and the height and the barrier are unchecked. Three pairs that were found later, on Y₂O₃ and BaTiO₃, were missed by 0.4 to 0.6 J/m², and leave those figures nearly as they are. Only 16 of the listed crystals were compared, so the rest are unchecked, as are films of Sb, Bi and compounds.", "properties": {"work of adhesion": {"bar": "missed, with an error in a change of 0.73 J/m² where at most 0.45 was allowed, and 73% of signs right where 80% were needed", "least_change_taken_as_resolved": "0.8 J/m²"}}, "failed": {"a work of adhesion's change between two substrates": "an error in a change of 0.68 J/m², against a bar of 0.45 and 0.60 for predicting no change"}}, "warnings": ["This face's ending names its highest atoms, or an ionic crystal's highest cation, which needn't make up its whole outer plane."], "work_of_adhesion_J_per_m2": 1.35, "work_to_part_J_per_m2": 1.35, "work_to_part_before_sides_relax_J_per_m2": 2.19, "work_to_part_by_PET_MAD_J_per_m2": 0.83, "given_back_as_sides_relax_J_per_m2": {"film": 0.34, "ceramic": 0.51}, "contact_angle_degrees": 127, "metal_surface_energy_J_per_m2": 3.37, "ceramic_surface_energy_mean_of_both_faces_J_per_m2": 1.41, "first_layer_above_highest_ceramic_atom_angstrom": 1.91, "first_layer_to_nearest_ceramic_atom": {"Mo–La": {"least_angstrom": 2.68, "mean_angstrom": 3.42, "film_atoms": 9, "film_atoms_near_the_least": 1, "near_means_within_angstrom": 0.35}, "Mo–O": {"least_angstrom": 1.93, "mean_angstrom": 2.92, "film_atoms": 9, "film_atoms_near_the_least": 2, "near_means_within_angstrom": 0.35}, "Mo–Si": {"least_angstrom": 4.78, "mean_angstrom": 5.5, "film_atoms": 9, "film_atoms_near_the_least": 1, "near_means_within_angstrom": 0.35}}, "in_the_top_angstrom_of_a_cell_of_the_bare_face": "2 La and 4 O", "area_angstrom2": 61.9, "film_principal_strains": [0.0457, -0.0584], "angle_as_laid_between_film_shortest_in_plane_bond_and_face_shortest_repeat_degrees": 20.1, "k_mesh": [4, 3, 1], "electron_barrier_with_HSE06_edges_eV": 2.02, "ceramic_HSE06_gap_on_its_mesh_eV": 6.28, "barrier_range_over_the_middle_atoms_eV": 0.74, "barrier_definition": "The bulk's HSE06 conduction edge, lined up on the electrostatic potential at the slab's middle atoms, less the slab's r²SCAN+rVV10 Fermi level. The range is the span of those atoms' line-ups. That span is between single sites of a thin, relaxed slab, and isn't the mean's error. In 173 test designs the innermost atoms alone moved the mean by at most about 0.25 eV.", "bulk_HSE06_and_r2SCAN_edges_seconds_on_16_CPUs": 377, "crystals": ["La₂SiO₅ is indexed in P21/c, with a = 9.288 Å, b = 7.463 Å, c = 7.031 Å, β = 108.5°, as DFT relaxed it. It started from the Materials Project's entry mp-5152, which PET-MAD relaxed first."], "structure_relaxed_by_PET_MAD": {"cell_angstrom": [[7.031, 0.0, 0.0], [2.953, 8.806, 0.0], [0.0, 0.0, 34.446]], "elements": ["La", "O", "O", "La", "O", "O", "La", "O", "O", "La", "Si", "O", "O", "O", "O", "Si", "La", "O", "O", "La", "O", "O", "La", "O", "O", "La", "Si", "O", "O", "O", "O", "Si", "La", "O", "O", "La", "O", "O", "La", "O", "O", "La", "Si", "O", "O", "O", "O", "Si", "La", "O", "O", "La", "O", "O", "La", "O", "O", "La", "Si", "O", "O", "O", "O", "Si", "Mo", "Mo", "Mo", "Mo", "Mo", "Mo", "Mo", "Mo", "Mo", "Mo", "Mo", "Mo", "Mo", "Mo", "Mo", "Mo", "Mo", "Mo", "Mo", "Mo", "Mo", "Mo", "Mo", "Mo", "Mo", "Mo", "Mo", "Mo", "Mo", "Mo", "Mo", "Mo", "Mo", "Mo", "Mo", "Mo"], "positions_angstrom": [[3.34, 4.567, 19.806], [5.636, 5.497, 19.95], [1.073, 3.515, 19.991], [5.468, 7.831, 19.613], [4.082, 0.597, 18.74], [3.133, 7.007, 20.356], [8.945, 7.709, 18.301], [4.558, 3.244, 18.106], [2.129, 5.397, 17.965], [6.877, 4.374, 18.185], [4.459, 1.682, 17.618], [6.76, 6.867, 17.61], [4.292, 7.72, 17.377], [5.886, 1.17, 16.996], [3.337, 1.745, 16.405], [5.536, 7.005, 16.511], [3.058, 4.215, 16.088], [7.836, 3.364, 16.128], [5.255, 5.449, 16.106], [1.0, 0.934, 15.774], [9.284, 8.015, 15.103], [5.796, 7.94, 15.229], [4.506, 0.965, 14.321], [1.87, 5.453, 14.289], [4.361, 3.374, 14.23], [6.582, 4.315, 14.267], [9.077, 7.023, 13.852], [6.719, 1.814, 13.793], [2.145, 1.177, 13.533], [7.805, 7.567, 12.981], [3.272, 6.982, 12.767], [0.895, 1.774, 12.667], [3.38, 4.519, 12.341], [5.646, 5.406, 12.32], [8.11, 3.354, 12.268], [5.482, 7.832, 12.122], [4.041, 0.889, 11.376], [0.614, 0.857, 11.379], [9.002, 7.651, 10.564], [4.752, 3.325, 10.448], [2.148, 5.282, 10.501], [6.888, 4.609, 10.467], [4.402, 1.766, 10.079], [6.78, 7.083, 9.864], [4.339, 7.59, 10.015], [5.58, 0.983, 9.232], [3.207, 1.915, 8.947], [5.432, 7.104, 8.93], [3.194, 4.381, 8.369], [7.787, 3.578, 8.479], [5.388, 5.584, 8.367], [0.941, 1.282, 8.968], [2.572, 6.842, 8.183], [5.32, 8.224, 7.728], [4.588, 0.858, 6.802], [2.102, 5.086, 6.354], [4.977, 3.192, 6.811], [6.723, 4.484, 6.644], [2.289, 6.706, 6.583], [7.289, 0.803, 6.786], [2.617, 0.568, 5.5], [7.977, 7.459, 6.141], [3.69, 7.233, 5.8], [4.414, 8.622, 6.276], [6.767, 0.61, 22.349], [9.384, 1.476, 22.356], [7.761, 3.455, 21.843], [12.099, 2.474, 22.393], [10.351, 4.358, 22.537], [8.664, 6.517, 22.123], [13.075, 5.434, 21.989], [11.261, 7.285, 22.323], [11.117, -0.429, 22.377], [6.226, -0.965, 24.465], [8.912, 0.016, 24.478], [7.214, 1.984, 24.471], [11.583, 1.01, 24.497], [9.83, 2.95, 24.507], [8.149, 4.922, 24.408], [12.625, 3.951, 24.438], [10.887, 5.902, 24.486], [13.545, 6.862, 24.418], [6.722, 0.51, 26.723], [9.394, 1.489, 26.723], [7.706, 3.446, 26.723], [12.065, 2.467, 26.723], [10.378, 4.424, 26.723], [8.69, 6.381, 26.723], [13.05, 5.403, 26.723], [11.362, 7.36, 26.723], [11.081, -0.468, 26.723], [6.23, -0.957, 28.946], [8.901, 0.021, 28.946], [7.214, 1.978, 28.946], [11.573, 1.0, 28.946], [9.886, 2.956, 28.946], [8.198, 4.913, 28.946], [12.557, 3.935, 28.946], [10.87, 5.892, 28.946], [13.542, 6.87, 28.946]]}, "structure_relaxed_by_DFT": {"cell_angstrom": [[7.031, 0.0, 0.0], [2.953, 8.806, 0.0], [0.0, 0.0, 34.446]], "elements": ["La", "O", "O", "La", "O", "O", "La", "O", "O", "La", "Si", "O", "O", "O", "O", "Si", "La", "O", "O", "La", "O", "O", "La", "O", "O", "La", "Si", "O", "O", "O", "O", "Si", "La", "O", "O", "La", "O", "O", "La", "O", "O", "La", "Si", "O", "O", "O", "O", "Si", "La", "O", "O", "La", "O", "O", "La", "O", "O", "La", "Si", "O", "O", "O", "O", "Si", "Mo", "Mo", "Mo", "Mo", "Mo", "Mo", "Mo", "Mo", "Mo", "Mo", "Mo", "Mo", "Mo", "Mo", "Mo", "Mo", "Mo", "Mo", "Mo", "Mo", "Mo", "Mo", "Mo", "Mo", "Mo", "Mo", "Mo", "Mo", "Mo", "Mo", "Mo", "Mo", "Mo", "Mo", "Mo", "Mo"], "positions_angstrom": [[3.329, 4.609, 19.791], [5.637, 5.524, 19.898], [1.1, 3.462, 19.912], [5.46, 7.894, 19.572], [4.146, 0.622, 18.727], [3.145, 7.068, 20.275], [8.934, 7.72, 18.246], [4.575, 3.273, 18.064], [2.127, 5.42, 17.926], [6.884, 4.388, 18.182], [4.464, 1.709, 17.593], [6.753, 6.88, 17.575], [4.298, 7.772, 17.325], [5.854, 1.195, 16.888], [3.303, 1.758, 16.414], [5.539, 7.029, 16.471], [3.064, 4.228, 16.086], [7.834, 3.373, 16.116], [5.236, 5.476, 16.064], [0.999, 0.948, 15.755], [9.276, 8.017, 15.082], [5.815, 7.955, 15.181], [4.518, 0.96, 14.358], [1.863, 5.447, 14.273], [4.354, 3.38, 14.215], [6.582, 4.316, 14.27], [9.073, 7.019, 13.834], [6.716, 1.822, 13.785], [2.144, 1.166, 13.524], [7.807, 7.562, 12.948], [3.275, 6.975, 12.75], [0.895, 1.774, 12.667], [3.38, 4.519, 12.341], [5.646, 5.406, 12.32], [8.11, 3.354, 12.268], [5.482, 7.832, 12.122], [4.041, 0.889, 11.376], [0.614, 0.857, 11.379], [9.002, 7.651, 10.564], [4.752, 3.325, 10.448], [2.148, 5.282, 10.501], [6.888, 4.609, 10.467], [4.402, 1.766, 10.079], [6.78, 7.083, 9.864], [4.339, 7.59, 10.015], [5.58, 0.983, 9.232], [3.207, 1.915, 8.947], [5.432, 7.104, 8.93], [3.194, 4.381, 8.369], [7.787, 3.578, 8.479], [5.388, 5.584, 8.367], [0.941, 1.282, 8.968], [2.572, 6.842, 8.183], [5.32, 8.224, 7.728], [4.588, 0.858, 6.802], [2.102, 5.086, 6.354], [4.977, 3.192, 6.811], [6.723, 4.484, 6.644], [2.289, 6.706, 6.583], [7.289, 0.803, 6.786], [2.617, 0.568, 5.5], [7.977, 7.459, 6.141], [3.69, 7.233, 5.8], [4.414, 8.622, 6.276], [6.734, 0.526, 22.253], [9.379, 1.474, 22.291], [7.707, 3.429, 21.798], [12.106, 2.442, 22.279], [10.375, 4.363, 22.456], [8.675, 6.488, 22.104], [13.131, 5.435, 21.911], [11.282, 7.279, 22.29], [11.116, -0.404, 22.282], [6.21, -0.979, 24.402], [8.902, 0.018, 24.407], [7.204, 1.961, 24.396], [11.587, 1.01, 24.428], [9.832, 2.941, 24.439], [8.141, 4.905, 24.346], [12.627, 3.94, 24.364], [10.884, 5.888, 24.435], [13.541, 6.856, 24.371], [6.716, 0.504, 26.642], [9.388, 1.482, 26.642], [7.7, 3.439, 26.642], [12.06, 2.461, 26.642], [10.372, 4.418, 26.642], [8.684, 6.374, 26.642], [13.044, 5.396, 26.642], [11.356, 7.353, 26.642], [11.076, -0.475, 26.642], [6.224, -0.964, 28.864], [8.896, 0.015, 28.864], [7.208, 1.972, 28.864], [11.568, 0.993, 28.864], [9.88, 2.95, 28.864], [8.192, 4.907, 28.864], [12.552, 3.928, 28.864], [10.864, 5.885, 28.864], [13.536, 6.864, 28.864]]}, "notes_on_the_results": {"warnings": ["The ceramic's top, from which the height is taken, is at its highest O, and 0.50 Å above the bare face's. Of the atoms in its outer 1 Å, 3 of 4 O have risen by 0.16 to 0.54 Å and 1 of 2 La has risen by 0.13 Å. The rest have kept their heights within 0.1 Å."]}, "run_times": ["search of a film's placings with PET-MAD (100 atoms): 78 s on 16 vCPUs (AMD EPYC).", "r²SCAN+rVV10 relaxation of a slab, 5 runs (36 to 100 atoms): 53 to 555 s each on 16 vCPUs (AMD EPYC, Intel Xeon).", "r²SCAN+rVV10 levels of a slab (100 atoms): 66 s on 16 vCPUs (AMD EPYC)."]}